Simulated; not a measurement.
{"formula": "La5YN6", "space_group": "C2/m", "property": "band gap under pressure", "method": {"name": "r²SCAN, from cells of slightly less and more volume with the shape and atoms relaxed, at 0 K", "program": "dft", "known_error": "In our tests of r²SCAN on nine mostly stiff crystals without moments, the gap's dE/d ln V was on average 1.0 eV from the measured one and its dE/dP 7 meV per GPa, though a soft crystal's error per GPa can be many times that."}, "caution": "The crystal's structure or ground state is in some doubt; see the notes after the results.", "structure": {"cell": {"a": 6.42, "b": 11.121, "c": 6.408, "beta": 109.45}, "sites": [["La", "2a", 0, 0, 0], ["La", "4g", 0, 0.3361, 0], ["La", "4h", 0, 0.1673, 0.5], ["Y", "2d", 0, 0.5, 0.5], ["N", "4i", 0.2609, 0, 0.7464], ["N", "8j", 0.2417, 0.3397, 0.7436]], "relaxed_in": "r²SCAN", "starting_structure": "a calculated one from the Alexandria database"}, "values": {"gap_slope_with_pressure_meV_per_GPa": -36.8, "gap_slope_with_log_volume_eV": 4.95, "least_direct_gap_slope_with_log_volume_eV": 4.95, "hydrostatic_bulk_modulus_GPa": 135}, "ground_state": {"method": "r²SCAN", "program": "dft", "energy_above_hull_meV_per_atom": 36, "band_gap_eV": 0.31, "magnetic_order": "none"}, "notes_on_the_results": {"notes": ["With 1% less and more volume (steps of 0.01 in ln V), and the shape and atoms relaxed, the pressure changes by +1.37 and −1.32 GPa, which is a bulk modulus of 135 GPa. Each 1% of volume changes a by 0.33%, b by 0.34% and c by 0.33%, and the angles too.", "The r²SCAN gap changes by −50 meV when squeezed and by +49 meV when stretched, so dE/d ln V is 4.95 eV and dE/dP is −36.8 meV per GPa.", "The gap stays direct, so the least direct gap has nearly the same slope.", "The remaining notes are on the crystal's structure and ground state.", "In r²SCAN, a gap as narrow as this crystal's is often half the real one, or less."]}, "run_times": {"this_property": ["r²SCAN relaxation in a fixed cell, 7 runs (12 atoms, 192 k-points): from 11 s (2 steps) to 18 s (5 steps) on 16 vCPUs (AMD EPYC), summing to 1.7 min.", "r²SCAN single point with band energies, 3 runs (12 atoms, 5×5×5 k-mesh, bands at 58 k-points): 8 to 12 s each on 16 vCPUs (AMD EPYC), summing to 29 s.", "Together these used 35 vCPU-minutes."]}}